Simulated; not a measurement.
{"formula": "K2FeAlB2P4O16(OH)2", "space_group": "P1", "property": "altermagnetism and spin splitting", "method": {"name": "r²SCAN+U (U = 2.5 eV on Fe)", "program": "dft", "known_error": "Its classing of a given order agreed with a second analysis for all 137 antiferromagnets in our tests, so it is as sure as the calculated order and structure."}, "notes": ["The remaining notes are on the crystal's structure and ground state.", "In our tests on oxides, the gap in r²SCAN with a U missed measured ones by 0.5 eV on average, and was about as often too wide as too narrow.", "r²SCAN+U can choose the wrong magnetic order, or give one to a crystal that really has none."], "structure": {"cell": {"a": 5.1, "b": 8.078, "c": 8.261, "alpha": 86.55, "beta": 80.58, "gamma": 86.55}, "sites": [["K", "1a", 0, 0, 0], ["K", "1a", 0.4486, 0.6517, 0.2289], ["Fe", "1a", 0.9879, 0.5196, 0.9286], ["Al", "1a", 0.4567, 0.1288, 0.3072], ["H", "1a", 0.2174, 0.5506, 0.6304], ["H", "1a", 0.2898, 0.208, 0.5946], ["B", "1a", 0.5978, 0.0624, 0.6673], ["B", "1a", 0.8523, 0.5936, 0.5602], ["P", "1a", 0.4991, 0.2611, 0.9343], ["P", "1a", 0.5217, 0.7474, 0.8138], ["P", "1a", 0.9255, 0.9138, 0.4161], ["P", "1a", 0.94, 0.3809, 0.3055], ["O", "1a", 0.0336, 0.5286, 0.6726], ["O", "1a", 0.1804, 0.9785, 0.3205], ["O", "1a", 0.2171, 0.3157, 0.3338], ["O", "1a", 0.2189, 0.3136, 0.9002], ["O", "1a", 0.2724, 0.6811, 0.9151], ["O", "1a", 0.4371, 0.1367, 0.5465], ["O", "1a", 0.4441, 0.93, 0.7649], ["O", "1a", 0.4809, 0.1286, 0.0762], ["O", "1a", 0.5944, 0.6517, 0.6522], ["O", "1a", 0.6514, 0.4087, 0.9642], ["O", "1a", 0.6611, 0.1815, 0.7784], ["O", "1a", 0.692, 0.9328, 0.321], ["O", "1a", 0.7525, 0.7371, 0.9097], ["O", "1a", 0.7664, 0.2471, 0.2709], ["O", "1a", 0.7857, 0.4652, 0.461], ["O", "1a", 0.8529, -0.0022, 0.5825], ["O", "1a", 0.9705, 0.5195, 0.1682], ["O", "1a", 0.9907, 0.726, 0.4536]], "relaxed_in": "r²SCAN+U (U = 2.5 eV on Fe)", "starting_structure": "a calculated one from the Materials Project"}, "values": {"is_altermagnet": false, "largest_spin_moment_within_a_sphere_μB": 4.05}, "ground_state": {"method": "r²SCAN+U", "program": "dft", "energy_above_hull_meV_per_atom": 0, "magnetic_order": "antiferromagnetic"}, "notes_on_the_results": {"notes": ["In the calculated order, spins are opposed in all of the Fe–Fe pairs at 5.10 Å. The real crystal's pattern can be another.", "It isn't an altermagnet, since a translation takes one spin's atoms to the other's, which makes the two spins' bands the same at every k-point. None of the orders that were searched is one."]}}